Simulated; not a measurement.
{"material": "amorphous Si₇₆Al₂₄ oxynitride with 57% N", "nominal_atomic_percent": {"Al": 9.74, "N": 33.86, "O": 25.54, "Si": 30.86}, "how_its_cells_were_made": "The learned potential PET-MAD-S 1.6 cooled 6 melts of about 100 atoms (starting temperature 3900 to 4200 K) at 86 to 93 K/ps, with its pressure corrected to DFT's, to 45% of their starting temperature, and then to 300 K in a few ps. VASP, in r²SCAN+rVV10 without spin, then relaxed each glass's atoms and volume at 0 K. Springs kept the hot anions from pairing. So fast a quench leaves more disorder than a real glass has, and the composition may really crystallise or unmix.", "cell": "Number 3 of 6. One cell's values scatter about the glass's.", "atoms_in_the_cell": {"Al": 9, "N": 33, "O": 24, "Si": 30}, "structure": {"method": "A learned potential's quench, last relaxed in r²SCAN+rVV10 by our DFT code.", "cubic_cell_side_angstrom": 10.345, "positions_angstrom": {"Al": [[8.87, 6.77, 6.64], [10.05, 0.89, 3.24], [7.6, 7.08, 0.96], [4.11, 1.23, 7.17], [10.21, 7.95, 9.29], [0.44, 4.26, 4.86], [8.0, 5.02, 4.74], [1.13, 6.56, 6.56], [2.49, 2.12, 2.19]], "N": [[4.16, 4.05, 5.13], [9.98, 8.41, 3.58], [3.05, 6.16, 1.54], [0.1, 0.93, 7.53], [2.55, 5.42, 6.86], [1.45, 8.19, 5.72], [7.33, 4.15, 9.2], [1.44, 2.98, 5.76], [8.19, 1.25, 3.64], [3.05, 3.8, 2.2], [6.43, 1.82, 10.24], [0.49, 4.8, 1.2], [2.64, 0.35, 6.54], [3.93, 9.24, 4.66], [8.32, 3.21, 1.57], [5.3, 1.35, 5.25], [4.64, 0.46, 8.79], [7.25, 7.71, 7.3], [7.67, 5.24, 6.63], [0.8, 7.62, 0.84], [3.71, 1.5, 0.86], [3.25, 8.96, 10.32], [2.76, 6.76, 9.26], [6.78, 3.64, 4.28], [7.43, 8.4, 2.25], [7.53, 0.19, 8.05], [4.96, 4.15, 0.29], [0.4, 0.39, 4.85], [3.71, 8.05, 7.27], [9.29, 3.89, 3.79], [5.7, 0.22, 3.03], [5.24, 5.74, 8.1], [8.79, 6.27, 2.18]], "O": [[8.58, 2.71, 7.12], [0.59, 2.39, 2.43], [7.11, 9.72, 5.37], [1.89, 0.81, 9.56], [1.4, 8.9, 8.44], [0.38, 10.28, 1.9], [8.97, 2.0, 9.56], [6.2, 9.56, 0.29], [4.75, 8.26, 2.25], [5.24, 5.33, 2.89], [3.01, 1.19, 3.52], [9.78, 9.64, 9.54], [3.47, 6.68, 4.15], [3.55, 2.85, 7.44], [10.16, 5.65, 5.78], [9.25, 8.78, 6.26], [8.1, 6.8, 4.66], [9.01, 6.84, 10.12], [2.25, 8.56, 2.68], [1.32, 5.21, 3.69], [10.23, 6.92, 7.85], [6.09, 3.14, 6.9], [6.23, 6.39, 0.21], [5.58, 6.34, 5.44]], "Si": [[0.13, 9.08, 5.12], [7.68, 9.24, 6.81], [4.23, 4.9, 1.68], [3.39, 0.31, 10.04], [6.79, 0.55, 4.31], [7.45, 3.81, 7.5], [4.92, 2.46, 0.26], [2.9, 9.04, 6.03], [5.56, 3.07, 5.34], [4.3, 0.45, 4.07], [2.87, 3.81, 6.33], [1.19, 1.27, 6.12], [1.91, 5.04, 2.23], [3.62, 6.29, 7.84], [7.92, 2.89, 3.3], [9.9, 3.7, 2.13], [7.81, 2.85, 10.31], [0.71, 8.76, 2.25], [6.03, 9.26, 1.94], [9.99, 6.28, 1.03], [2.58, 7.39, 0.51], [2.94, 8.38, 8.73], [4.59, 5.55, 4.41], [6.28, 0.29, 9.37], [6.32, 6.37, 6.89], [0.7, 0.02, 8.81], [8.53, 7.55, 3.27], [8.88, 1.39, 8.03], [3.63, 8.12, 3.42], [5.96, 5.15, 9.58]]}}, "density": {"method": "The volume that VASP's r²SCAN+rVV10 gave after the learned potential's quench.", "known_error": "It was 4% from the measured density (root mean square) in 45 oxide glasses and dense films.", "g_per_cm3": 2.9}, "thermal_conductivity": {"method": "Calculated by the harmonic theory of Allen and Feldman, in r²SCAN+rVV10 without spin, by our plane-wave PAW DFT code. That relaxed the cell's atoms again at its volume, to 0.003 eV/Å, and found its force constants by perturbation theory, at 500 eV and Γ. They were interpolated to 4×4×4 wavevectors, with the long-ranged forces of the Born charges. A mode's diffusivity sums its couplings to the others by the heat flux, and we gave that sum's delta function a Gaussian's standard deviation of 1.8 meV, which is four spacings of the lower half of the modes. The modes have Bose–Einstein statistics, and the structure is frozen at every temperature. Anharmonicity, the long free paths of sound waves, any electrons' heat and a film's interfaces are left out.", "known_error": "It usually reads low, and it failed its check on films. For about 55 bulk oxide glasses at room temperature, it gave a median 0.8 of the measured value, and 0.65 to 1.1 for eight in ten. About a quarter of those were measured as diffusivities, which we multiplied by our own heat capacities. For 19 oxide and nitride films the median was 0.8 too, but that range was 0.5 to 1.6, and it predicted the changes between one laboratory's films no better than assuming none. In–Zn and In–Ga–Zn oxides read 0.45 to 0.75, and no oxide of Hf or Zr could be checked. Other temperatures are nearly unchecked, and the cold values can be much lower still, as Si₃N₄'s was at 100 K.", "cautions": ["Some of these results are doubtful; see the notes after them."], "at_300_k_w_per_m_k": 1.21, "along_x_y_and_z_at_300_k_w_per_m_k": [1.28, 1.25, 1.11], "by_temperature_w_per_m_k": {"100 K": 0.468, "150 K": 0.736, "200 K": 0.94, "250 K": 1.09, "300 K": 1.21, "400 K": 1.37, "500 K": 1.46, "600 K": 1.52}, "notes_on_the_results": {"cautions": ["In this cell, halving or doubling the Gaussian changes the value at 100 K by 14%."]}}, "dielectric_response": {"method": "Perturbation theory in r²SCAN+rVV10 by our DFT code, on a shifted 2×2×2 mesh, with the ions' part from the harmonic modes at Γ. One soft mode can dominate that part in a cell.", "known_error": "These weren't themselves checked against measurements. In 356 oxide cells both constants were a median 2% above those of a method in VASP, whose static constant erred by about 25% against measured oxides. That one was 1.6 to 1.8 times too high for five of nine films with much La or Zr, and only 0.4 to 0.6 of the four highest measured constants, those of Nb₂O₅, SrTa₂O₆, LaLuO₃ and a bismuth borate.", "electronic_dielectric_constant": 3.35, "static_dielectric_constant": 7.25, "mean_born_charges_e": {"Al": 2.85, "N": -2.28, "O": -1.92, "Si": 3.19}}, "run_times": ["r²SCAN+rVV10 relaxation, perturbation theory with a field and Allen–Feldman sums in our DFT code (96 atoms): 473 s on 16 vCPUs (AMD EPYC)."]}